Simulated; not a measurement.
{"formula": "ZnCrSF5", "space_group": "P1", "property": "surface energy and band edges", "of": {"face": "(1 -1 0)", "terminations": ["half a plane of F, with Zn at 1.00 Å beneath it as cut", "half a plane of F, with F at 0.54 Å beneath it as cut"]}, "method": {"name": "r²SCAN+U (U = 1 eV on Cr) on a slab, with HSE06 for the band edges that are marked so", "program": "dft"}, "notes": ["The cut leaves half of one plane on each side, and a face that ends in a whole plane can have very different values.", "The cut breaks 3.7 Zn–F (1.95 to 1.99 Å), 1.8 Cr–F (1.92 Å) and 1.8 S–F (1.95 Å) bonds per nm², for the two new faces together.", "The slab's two sides differ, so its energy and stress are their means, and any pair of numbers is in the order of the terminations.", "With a U, the d or f electrons at a face may have several states, and no other was sought.", "The slab is bare and stoichiometric. A learned potential (PET-OMat) chose its cut and starting positions, from which r²SCAN+U relaxed it, with its middle held.", "The remaining notes are on the crystal's structure and ground state.", "In our tests on five chlorides and bromides, the gap in r²SCAN with a U was up to 1.5 eV too narrow. We have tested no fluoride, whose gap may be several eV too narrow.", "r²SCAN+U can choose the wrong magnetic order, or give one to a crystal that really has none."], "caution": "Some of these results are doubtful; see the notes after them.", "structure": {"cell": {"a": 6.148, "b": 6.894, "c": 7.156, "alpha": 62.41, "beta": 79.26, "gamma": 95.75}, "sites": [["Zn", "1a", 0, 0, 0], ["Zn", "1a", 0.4246, 0.3697, 0.3742], ["Cr", "1a", 0.9195, 0.4895, -0.0137], ["Cr", "1a", 0.9191, 0.4747, 0.4943], ["S", "1a", 0.2342, 0.0715, 0.3584], ["S", "1a", 0.3343, 0.177, 0.0483], ["F", "1a", 0.2426, 0.5816, 0.3863], ["F", "1a", 0.2197, 0.4447, 0.8927], ["F", "1a", 0.6333, 0.5423, 0.0818], ["F", "1a", 0.5989, 0.3447, 0.5787], ["F", "1a", 0.8579, 0.7472, 0.2931], ["F", "1a", 0.8826, 0.5793, 0.7012], ["F", "1a", 0.8085, 0.1845, 0.0739], ["F", "1a", 1.063, 0.7872, -0.1019], ["F", "1a", 0.9484, 0.3821, 0.2781], ["F", "1a", 0.9916, 0.2019, 0.692]], "relaxed_in": "r²SCAN+U (U = 1 eV on Cr)", "starting_structure": "a calculated one from the Alexandria database", "slab": {"atoms": 80, "thickness_A": 23.7, "surface_cell": {"a": 7.16, "b": 8.12, "gamma": 69.7}}}, "values": {"mean_surface_energy_J_per_m2": null, "ionisation_energy_eV": null, "electron_affinity_eV": null}, "ground_state": {"method": "r²SCAN+U", "program": "dft", "energy_above_hull_meV_per_atom": 175, "magnetic_order": "ferrimagnetic"}, "notes_on_the_results": {"notes": ["The slab, or the cell that it's set against, may not have kept the crystal's state of spins and orbitals, since the slab has under a quarter of that cell's gap. So its figures are unreliable, and none is given as a value.", "The remaining notes are on the crystal's structure and ground state.", "The crystal's relaxation moved far from the starting structure.", "Its opposed Cr moments are equal, as in an antiferromagnet, and it counts as ferrimagnetic only because no symmetry relates their sites."], "on_the_method": {"known_error": "None applies, since it gives no value."}}, "run_times": {"this_property": ["The learned potential PET-OMat, first guess at the structure, which DFT may not use (16 atoms): 15 s on 4 vCPUs (AMD EPYC).", "The learned potential PET-OMat, screening and relaxations of candidate slabs, 6 runs (at most 96 atoms): from 1.9 min (1 face) to 8.4 min (13 faces) on 16 vCPUs, summing to 21 min.", "r²SCAN+U single point, 41 runs (spin-polarised): from 13 s (16 atoms, 45 k-points) to 30 min (96 atoms, 36 k-points, cell with vacuum) on 16 vCPUs (AMD EPYC), summing to 3.5 h.", "r²SCAN+U single point (160 atoms, 35 k-points, spin-polarised, cell with vacuum): 27 min on 32 vCPUs (AMD EPYC).", "r²SCAN+U relaxation in a fixed cell, 3 runs (spin-polarised, cell with vacuum): from 1.7 min (48 atoms, 6 k-points, 7 steps) to 10 min (80 atoms, 30 k-points, 6 steps) on 16 vCPUs (AMD EPYC), summing to 15 min.", "r²SCAN+U single point with band energies, 2 runs (spin-polarised): 11 s (16 atoms, 36 k-points, bands at 1 k-point) and 16 min (80 atoms, 56 k-points, bands at 20 k-points, cell with vacuum) on 16 vCPUs (AMD EPYC).", "HSE06 single point with band energies (16 atoms, 36 k-points, bands at 4 k-points, spin-polarised): 56 s on 16 vCPUs (AMD EPYC).", "HSE06 single point (48 atoms, 9 k-points, spin-polarised, cell with vacuum): 7.1 min on 16 vCPUs (AMD EPYC).", "Together these used 86 vCPU-hours.", "These runs were for 12 cuts of its faces together."]}}